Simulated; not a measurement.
{"formula": "Be2GeSiP4", "space_group": "I-4", "property": "band gap", "method": {"name": "HSE06, without phonons or spin–orbit coupling, but for the values that name the coupling", "program": "dft", "known_error": "In our tests on 150 semiconductors to which it gave 1 to 4 eV, HSE06 missed the measured gap by 0.3 eV on average, and was up to about 1 eV too narrow in ionic ones."}, "notes": ["Coordinates of k are in the reciprocal axes of the conventional cell."], "structure": {"cell": {"a": 5.151, "c": 10.295}, "sites": [["Be", "2a", 0, 0, 0], ["Be", "2c", 0, 0.5, 0.25], ["Ge", "2b", 0, 0, 0.5], ["Si", "2d", 0, 0.5, 0.75], ["P", "8g", 0.2306, 0.2437, 0.1274]], "relaxed_in": "r²SCAN", "starting_structure": "a calculated one from the Open Quantum Materials Database"}, "values": {"band_gap_eV": 1.57, "gap_type": "indirect", "valence_top_at": "Γ", "conduction_bottom_at": "zone-boundary point k = (0, 0, 1)", "least_direct_gap_eV": 1.93, "least_direct_gap_at": "Γ", "band_gap_with_spin_orbit_eV": 1.54}, "ground_state": {"method": "r²SCAN", "program": "dft", "energy_above_hull_meV_per_atom": 0, "band_gap_eV": 1.09, "magnetic_order": "none"}, "notes_on_the_results": {"notes": ["The gap with spin–orbit coupling is HSE06's, less the 0.03 eV that the coupling takes from the gap in r²SCAN on this structure."]}, "run_times": {"this_property": ["HSE06 single point with band energies (8 atoms, 128 k-points, bands at 2 k-points): 40 s on 16 vCPUs (AMD EPYC).", "r²SCAN+SOC single point with band energies (8 atoms, 75 k-points, with a search for the band edges): 39 s on 16 vCPUs (AMD EPYC).", "Together these used 21 vCPU-minutes.", "Of these, the runs added for a study of the band edges with spin–orbit coupling used 10 vCPU-minutes."]}}